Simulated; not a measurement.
{"formula": "Pr3OsO7", "space_group": "Cmcm", "property": "band gap", "method": {"name": "HSE06, without phonons or spin–orbit coupling", "program": "our DFT code", "known_error": "In our one test on a magnet of a 4d or 5d metal HSE06's gap was about 2 eV wider than the measured one, and in 44 magnetic insulators of 3d metals it missed by 0.7 eV on average."}, "notes": ["Whether the gap is direct is judged in the zone of the magnetic cell, which is twice as large as the crystal's primitive cell and folds its bands.", "Real 4f levels can lie within the gap, and absorb light below it.", "Spin–orbit coupling, which is left out, may change this gap.", "The remaining notes are on the crystal's structure and ground state.", "Pr is calculated as trivalent, with its 4f electrons held in the core, so their moment and levels are left out. Its PAW file is pslibrary's, regenerated with an added f projector that was set by agreement with VASP.", "Pr's filled 4f level can really lie above the anions' bands, and narrow the gap greatly. Pr₂O₃'s measured optical gap is 3.9 eV (quoted by Boust et al., arXiv:2110.00400), while in our test HSE06 gave 5.3 with Pr's 4f shell frozen.", "The ground state's values with spin–orbit coupling are our DFT code's without it, plus the changes that VASP finds in r²SCAN, since our DFT code can't add it with our PAW files that hold 4f electrons in the core.", "The magnetic orders were compared without spin–orbit coupling, which is strong on Os, and can change which is lowest.", "r²SCAN can choose the wrong magnetic order, or give one to a crystal that really has none."], "caution": "The crystal's structure or ground state is in some doubt; see the notes after the results.", "structure": {"cell": {"a": 11.078, "b": 7.501, "c": 7.592}, "sites": [["Pr", "4a", 0, 0, 0], ["Pr", "8g", 0.2229, 0.3078, 0.25], ["Os", "4b", 0, 0.5, 0], ["O", "4c", 0, 0.4271, 0.25], ["O", "8g", 0.1313, 0.0282, 0.25], ["O", "16h", 0.124, 0.3157, 0.5381]], "relaxed_in": "r²SCAN", "starting_structure": "a calculated one from the Materials Project"}, "values": {"band_gap_eV": 2.45, "gap_type": "indirect, but nearly direct", "least_direct_gap_eV": 2.47, "band_gap_with_spin_orbit_eV": null}, "ground_state": {"method": "r²SCAN", "program": "our DFT code", "energy_above_hull_meV_per_atom": 0, "band_gap_eV": 1.24, "band_gap_with_spin_orbit_eV": 0.91, "magnetic_order_without_4f_moments": "antiferromagnetic"}, "notes_on_the_results": {"notes": ["HSE06 with spin–orbit coupling isn't set up here for magnets. The change that the coupling makes in VASP's r²SCAN would leave a gap of 2.12 eV, but what it does to this partly filled shell there needn't hold in HSE06.", "The remaining notes are on the crystal's structure and ground state.", "The ground state's band edges weren't searched for again with spin–orbit coupling, so its gap with that may be too wide."]}, "run_times": {"this_property": ["Our DFT code, HSE06 single point with band energies (44 atoms, 12 k-points, bands at 7 k-points, spin-polarised): 14 min on 32 vCPUs (AMD EPYC)."]}}